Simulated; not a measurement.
{"formula": "La2BiCuSe5", "space_group": "Cmc2_1", "property": "band gap under pressure", "method": {"name": "r²SCAN+rVV10, from cells of slightly less and more volume with the shape and atoms relaxed, at 0 K", "program": "dft", "known_error": "In our tests of r²SCAN on nine mostly stiff crystals without moments, the gap's dE/d ln V was on average 1.0 eV from the measured one and its dE/dP 7 meV per GPa, though a soft crystal's error per GPa can be many times that."}, "notes": ["The remaining notes are on the crystal's structure and ground state.", "The ground state's band edges weren't searched for again with spin–orbit coupling, so its gap with that may be too wide. The ground state's two gaps alone don't show whether spin–orbit coupling has inverted the bands.", "r²SCAN+rVV10 puts Cu's and Ag's filled d levels too high, so such a compound's gap is typically 0.6 to 1.1 eV too narrow, and can close.", "With spin–orbit coupling a gap in r²SCAN+rVV10 is usually too narrow, unless the bands are inverted, so it needn't be nearer the real one than the gap without."], "caution": "Some of these results are doubtful; see the notes after them.", "values": {"gap_slope_with_pressure_meV_per_GPa": -0.7, "gap_slope_with_log_volume_eV": 0.05, "least_direct_gap_slope_with_log_volume_eV": 0.05, "hydrostatic_bulk_modulus_GPa": 70.3}, "structure": {"cell": {"a": 4.146, "b": 17.677, "c": 12.364}, "sites": [["La", "4a", 0, 0.1154, 0], ["La", "4a", 0, 0.1157, 0.3782], ["Bi", "4a", 0, 0.1867, 0.6845], ["Cu", "4a", 0, 0.4971, 0.7002], ["Se", "4a", 0, 0.0353, 0.6198], ["Se", "4a", 0, 0.2943, 0.0215], ["Se", "4a", 0, 0.297, 0.3534], ["Se", "4a", 0, 0.3553, 0.6859], ["Se", "4a", 0, 0.4926, 0.3939]], "relaxed_in": "r²SCAN+rVV10", "starting_structure": "a calculated one from the Alexandria database"}, "ground_state": {"method": "r²SCAN+rVV10", "program": "dft", "energy_above_hull_meV_per_atom": 13, "band_gap_eV": 0.72, "band_gap_with_spin_orbit_eV": 0.21, "magnetic_order": "none"}, "notes_on_the_results": {"notes": ["With 2% less and more volume (steps of 0.02 in ln V), and the shape and atoms relaxed, the pressure changes by +1.46 and −1.35 GPa, which is a bulk modulus of 70.3 GPa. Each 1% of volume changes a by 0.29%, b by 0.34% and c by 0.38%.", "The r²SCAN+rVV10 gap changes by −2 meV when squeezed and by 0 meV when stretched, so dE/d ln V is 0.05 eV and dE/dP is −0.7 meV per GPa. The two sides differ, so that slope is rough.", "The least direct gap changes by −2 meV when squeezed and by 0 meV when stretched, so its dE/d ln V is 0.05 eV and its dE/dP is −0.7 meV per GPa. The two sides differ, so that slope is rough.", "A slope of under 1 eV in the volume is within the method's error, so even its sign is unsure.", "Spin–orbit coupling more than halves the gap in r²SCAN+rVV10, so these values, which leave it out, may be far off."]}, "run_times": {"this_property": ["r²SCAN+rVV10 relaxation in a fixed cell, 6 runs (18 atoms, 120 k-points): from 24 s (3 steps) to 93 s (5 steps) on 16 vCPUs, summing to 4.9 min.", "r²SCAN+rVV10 single point with band energies, 3 runs (18 atoms, 81 k-points, bands at 55 k-points): 32 to 49 s each on 16 vCPUs (Intel Xeon), summing to 2.1 min.", "Together these used 1.9 vCPU-hours."]}}